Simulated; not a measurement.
{"formula": "Y6SbAs2Se3", "space_group": "C2/m", "property": "Mössbauer parameters", "of": {"nucleus": "121Sb"}, "method": {"name": "r²SCAN+rVV10", "program": "dft", "known_error": "In our tests its isomer shifts missed 16 measured ones by 0.5 mm/s on average, and its quadrupole couplings missed 83 measured ones of various elements, three of them Sb's, by 10% in the median."}, "notes": ["The parameters are for atoms at rest. Velocities are for the γ ray of 37.13 keV. The coupling is eQVzz, for the ground level's tabulated quadrupole moment Q of −543 mb (Stone, IAEA, INDC(NDS)-0833, 2021).", "The isomer shift is against InSb, from the density at the nucleus by a straight line that is fitted to the measured shifts of 16 sites. In our tests that line put InSb itself at +0.47 mm/s, and not at zero. How well it ranks similar crystals hasn't been tested.", "Spin–orbit coupling is left out, which can move the gradients at and beside Sb. In our tests it moved some heavy elements' by next to nothing, and Bi's in Bi₂Se₃ by over half."], "caution": "Some of these results are doubtful; see the notes after them.", "structure": {"cell": {"a": 18.007, "b": 4.127, "c": 8.275, "beta": 103.07}, "sites": [["Y", "4i", 0.1708, 0, 0.0974], ["Y", "4i", 0.1707, 0, 0.5772], ["Y", "4i", 0.4954, 0, 0.739], ["Sb", "2a", 0, 0, 0], ["As", "4i", 0.3327, 0, 0.6649], ["Se", "2c", 0, 0, 0.5], ["Se", "4i", 0.3354, 0, 0.1669]], "relaxed_in": "r²SCAN+rVV10", "starting_structure": "a calculated one from the Alexandria database"}, "values": {"sites": {"Sb": {"isomer_shift_mm_per_s": 1.68, "quadrupole_coupling_mm_per_s": -0.7, "Vzz_1e21_V_per_m2": 1.59, "asymmetry": 0.37, "Vzz_axis": "at 63° to its shortest bond (to Y)"}}}, "ground_state": {"method": "r²SCAN+rVV10", "program": "dft", "energy_above_hull_meV_per_atom": 16, "magnetic_order": "none"}, "notes_on_the_results": {"notes": ["At Sb, a coarser mesh of k-points changes the quadrupole coupling by 0.04 mm/s.", "By Löwdin's projections, Sb's valence shell holds 1.47 s and 4.00 p electrons, of which the p orbital along the axis of Vzz holds 1.34 electrons, and the two across it 1.33 each on average. These counts move charge from anions to cations, so they compare only between sites with like neighbours, and to about 0.03 electron. In our tests an imbalance of under 0.2 electron followed the gradient poorly. In a few test crystals an s electron was worth about −19 mm/s of shift, and a p electron +1."]}, "run_times": {"this_property": ["r²SCAN+rVV10 single point with electric field gradients, 2 runs (12 atoms): 16 s (288 k-points) and 31 s (648 k-points) on 16 vCPUs (AMD EPYC).", "r²SCAN+rVV10 single point (12 atoms, 288 k-points): 22 s on 16 vCPUs (AMD EPYC).", "Together these used 18 vCPU-minutes."]}}